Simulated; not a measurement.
{"formula": "Sr2NiP", "space_group": "R3m", "property": "Bader charges", "method": {"name": "r²SCAN+rVV10, with Bader's analysis of the density", "program": "our DFT code", "known_error": "In our tests on over 100 crystals, our DFT code's and VASP's mean charges of an element differed by 0.01 e in the median, and by about 0.3 e at most, in perchlorates, where our DFT code's match a calculation with all the electrons."}, "notes": ["Sites are numbered by element in the order of the structure's list, and are given only where an element's atoms differ by 0.05 e or more.", "A Bader charge is not an oxidation state: in a salt it's usually smaller, and in an alloy it also counts how the atoms share the space.", "Our own script averages the atoms' charges, and gives any maximum of the density on a bond between two like atoms of a non-metal or metalloid to those atoms.", "Electrons between the atoms, as in an electride, count as an atom's unless the density has a maximum there."], "values": {"mean_charges_e": {"Sr": 0.87, "Ni": -0.41, "P": -1.34}, "charges_of_unlike_sites_e": {"Sr1": 1.02, "Sr2": 0.73}, "mean_basin_volumes_Å3": {"Sr": 33.9, "Ni": 18.6, "P": 25.5}}, "structure": {"cell": {"a": 4.027, "c": 23.928}, "sites": [["Sr", "3a", 0, 0, 0], ["Sr", "3a", 0, 0, 0.1694], ["Ni", "3a", 0, 0, 0.4179], ["P", "3a", 0, 0, 0.7515]], "relaxed_in": "r²SCAN+rVV10", "starting_structure": "a calculated one from the Alexandria database"}, "ground_state": {"method": "r²SCAN+rVV10", "program": "our DFT code", "energy_above_hull_meV_per_atom": 64, "magnetic_order": "none"}, "run_times": {"this_property": ["Our DFT code, r²SCAN+rVV10 single point with Bader charges (4 atoms, 2,646 k-points): 13 s on 16 vCPUs (AMD EPYC)."]}}